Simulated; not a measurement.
{"formula": "Na3U2TaN6", "space_group": "C2/m", "property": "band gap", "method": {"name": "HSE06, without phonons or spin–orbit coupling", "program": "dft", "known_error": "We have no test on such magnets, and in our tests on four magnetic dioxides of actinides HSE06 missed the measured gap by 0.3 eV on average."}, "notes": ["Spin–orbit coupling, which is left out, splits a partly filled f shell, and may change this gap markedly.", "The remaining notes are on the crystal's structure and ground state.", "A partly filled 5f shell has several states in r²SCAN, and a calculation can end in one that is up to 0.1 eV per atom above the lowest, with another gap and another ranking of the magnetic orders. In our tests against measurement, r²SCAN bound U₂N₃ too strongly, by 0.12 to 0.15 eV per atom, though it had UN's formation energy right.", "The ground state's moments on uranium are the spins alone, without the orbital moments that spin–orbit coupling brings. The real moments on uranium, and their order, may be quite different, or they may vanish.", "r²SCAN puts the filled 5f levels of uranium too high and the empty ones too low, so the real gap may be much wider than r²SCAN's.", "r²SCAN can choose the wrong magnetic order, or give one to a crystal that really has none."], "values": {"band_gap_eV": 2.33, "gap_type": "direct", "valence_top_at": "Γ", "conduction_bottom_at": "Γ", "least_direct_gap_eV": 2.33, "band_gap_with_spin_orbit_eV": null}, "structure": {"cell": {"a": 5.838, "b": 10.119, "c": 5.974, "beta": 108.85}, "sites": [["Na", "2a", 0, 0, 0], ["Na", "4g", 0, 0.3396, 0], ["U", "4h", 0, 0.1668, 0.5], ["Ta", "2d", 0, 0.5, 0.5], ["N", "4i", 0.2436, 0, 0.6877], ["N", "8j", 0.2213, 0.341, 0.6883]], "relaxed_in": "r²SCAN", "starting_structure": "a calculated one from the Alexandria database"}, "ground_state": {"method": "r²SCAN", "program": "dft", "energy_above_hull_meV_per_atom": 10, "band_gap_eV": 0.68, "band_gap_with_spin_orbit_eV": 0.59, "magnetic_order": "antiferromagnetic"}, "notes_on_the_results": {"notes": ["HSE06 with spin–orbit coupling isn't set up here for magnets. The change that the coupling makes in r²SCAN would leave a gap of 2.24 eV, but what it does to this partly filled shell there needn't hold in HSE06."]}, "run_times": {"this_property": ["HSE06 single point with band energies, 2 runs (12 atoms, 36 k-points, bands at 4 k-points, spin-polarised): 83 to 95 s each on 16 vCPUs (AMD EPYC).", "PBEsol+U single point, 2 runs (12 atoms, 3×3×3 k-mesh, spin-polarised): 22 to 38 s each on 4 vCPUs.", "PBEsol+U search for the lowest filling of the orbitals (12 atoms, 3×3×3 k-mesh, spin-polarised, light settings): 38 s on 4 vCPUs (AMD EPYC).", "Together these used 54 vCPU-minutes."]}}